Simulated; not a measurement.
{"formula": "KTlO", "space_group": "C2/m", "property": "electric field gradients and quadrupole couplings", "method": {"name": "r²SCAN", "program": "dft", "known_error": "In our tests on 74 crystals, 83 quadrupole couplings of various elements lay typically 10% from the measured ones, and within 25% four times in five, though small ones can be far off."}, "notes": ["The gradients are for atoms at rest. Vzz is the tensor's principal value of largest size. A coupling is the size of eQVzz/h, for the isotope's tabulated quadrupole moment Q (Stone, IAEA, INDC(NDS)-0833, 2021).", "Spin–orbit coupling is left out, which can move the gradients at and beside Tl. In our tests it moved some heavy elements' by next to nothing, and Bi's in Bi₂Se₃ by over half.", "We haven't compared a gradient at Tl with measurement, so the known error doesn't cover it.", "The remaining notes are on the crystal's structure and ground state.", "The gap in r²SCAN is typically 20 to 30% too narrow, by our tests."], "values": {"sites": {"K": {"Vzz_1e21_V_per_m2": -0.77, "asymmetry": 0.55, "Vzz_axis": "at 43° to its shortest bond (to O)", "isotope": "39K", "quadrupole_coupling_size_MHz": 1.12, "highest_NQR_line_MHz": 0.586}, "Tl": {"Vzz_1e21_V_per_m2": -32.0, "asymmetry": 0.21}, "O": {"Vzz_1e21_V_per_m2": -1.76, "asymmetry": 0.03, "isotope": "17O", "quadrupole_coupling_size_MHz": 1.09, "highest_NQR_line_MHz": 0.326}}}, "structure": {"cell": {"a": 12.985, "b": 3.622, "c": 6.254, "beta": 106.86}, "sites": [["K", "4i", 0.1299, 0, 0.3473], ["Tl", "4i", 0.3621, 0, 0.1519], ["O", "4i", 0.2503, 0, 0.7837]], "relaxed_in": "r²SCAN", "starting_structure": "a measured one from the Crystallography Open Database"}, "ground_state": {"method": "r²SCAN", "program": "dft", "energy_above_hull_meV_per_atom": 0, "magnetic_order": "none"}, "run_times": {"this_property": ["r²SCAN single point with electric field gradients (6 atoms, 288 k-points): 9 s on 4 vCPUs (AMD EPYC)."]}}